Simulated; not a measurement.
{"formula": "K3Si(NO3)F6", "space_group": "P6_3/mmc", "property": "electric field gradients and quadrupole couplings", "method": {"name": "r²SCAN", "program": "dft", "known_error": "In our tests on 74 crystals, 83 quadrupole couplings of various elements lay typically 10% from the measured ones, and within 25% four times in five, though small ones can be far off."}, "notes": ["The gradients are for atoms at rest. Vzz is the tensor's principal value of largest size. A coupling is the size of eQVzz/h, for the isotope's tabulated quadrupole moment Q (Stone, IAEA, INDC(NDS)-0833, 2021). A site's number counts its element's sites in the structure's order.", "The remaining notes are on the crystal's structure and ground state.", "The gap in r²SCAN is typically 20 to 30% too narrow, by our tests."], "caution": "Some of these results are doubtful; see the notes after them.", "values": {"sites": {"K1": {"Vzz_1e21_V_per_m2": 1.87, "asymmetry": 0.0, "isotope": "39K", "quadrupole_coupling_size_MHz": 2.73, "highest_NQR_line_MHz": 1.36}, "K2": {"Vzz_1e21_V_per_m2": 1.23, "asymmetry": 0.0, "isotope": "39K", "quadrupole_coupling_size_MHz": 1.8, "highest_NQR_line_MHz": 0.9}, "Si": {"Vzz_1e21_V_per_m2": 0.016, "asymmetry": 0.0}, "N": {"Vzz_1e21_V_per_m2": -0.36, "asymmetry": 0.0, "Vzz_axis": "along c", "isotope": "14N", "quadrupole_coupling_size_MHz": 0.18, "highest_NQR_line_MHz": 0.135}, "O": {"Vzz_1e21_V_per_m2": 21.8, "asymmetry": 0.82, "isotope": "17O", "quadrupole_coupling_size_MHz": 13.5, "highest_NQR_line_MHz": 3.68}, "F": {"Vzz_1e21_V_per_m2": 10.6, "asymmetry": 0.0}}}, "structure": {"cell": {"a": 5.588, "c": 14.282}, "sites": [["K", "2b", 0, 0, 0.25], ["K", "4f", "1/3", "2/3", 0.5902], ["Si", "2a", 0, 0, 0], ["N", "2c", "1/3", "2/3", 0.25], ["O", "6h", 0.4629, 0.9258, 0.25], ["F", "12k", 0.1431, 0.2862, 0.0684]], "relaxed_in": "r²SCAN", "starting_structure": "a calculated one from the Materials Project"}, "ground_state": {"method": "r²SCAN", "program": "dft", "energy_above_hull_meV_per_atom": 0, "magnetic_order": "none"}, "notes_on_the_results": {"notes": ["By Löwdin's projections, N's p orbital along the axis of Vzz holds 1.15 electrons, and the two across it 0.98 each on average. These counts move charge from anions to cations, so they compare only between sites with like neighbours, and to about 0.03 electron. In our tests an imbalance of under 0.2 electron followed the gradient poorly.", "Where the asymmetry is near 1, Vzz's sign and axis say little."]}, "run_times": {"this_property": ["r²SCAN single point with electric field gradients (28 atoms, 147 k-points): 13 s on 4 vCPUs (AMD EPYC).", "r²SCAN single point (28 atoms, 147 k-points): 21 s on 4 vCPUs (AMD EPYC).", "Together these used 2.3 vCPU-minutes."]}}